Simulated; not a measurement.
{"series": "Substitutional Bi at the Lomer edge dislocation in diamond-cubic elements", "what_changes": "the host", "about": "These values are gathered from the members' own records, and the series may have further members that aren't given here. A pair of members is compared in the methods that have both. The methods disagree on it if two put it in opposite orders, each by more than any stated margin, and it's otherwise too close to tell if one is within that margin. Signs are counted likewise. A percentage is null where the mean size is within the margin. Agreement between methods doesn't show that they're right.", "quantities": [{"quantity": "the binding energy at the best place found, with the Fermi level at mid-gap unless a note says otherwise, in eV (positive for attraction)", "methods_and_checks": ["Plane-wave PAW DFT, on periodic arrays of dislocations 1 to 4 nm apart. r²SCAN relaxed the structures, and the other methods are single points. This kind of calculation missed its small check against measurements. In Si, r²SCAN binds neutral O 44% and neutral B 90% more strongly than measured, and neutral Au 53% more weakly, though measurements average over sites. A weaker check of sites, mostly against images of nitride alloys, passed with 9 of 10: in eight cases in GaN, AlN and diamond (four from one experiment) r²SCAN puts the solute on the observed side of the core, as its size alone would, and in GaN it picks the dislocation that gathers more Al, but not the one that gathers more Mg. Binding energies in other hosts, and the charge levels, are unchecked."], "members": [{"member": "Si", "note": "Its charge is +1 at the core and +1 in the perfect crystal. Its record lists doubts.", "r²SCAN": 0.98, "HSE06": 0.92, "dielectric-dependent r²SCAN hybrid": 0.96}, {"member": "Ge", "note": "Its charge is +1 at the core and +1 in the perfect crystal. Its Fermi level is 12% of the way up the gap. In r²SCAN the clean cell would itself take up charge at that Fermi level, so the neutral line isn't the true reference there. Its record lists other doubts.", "r²SCAN": 0.79, "HSE06": 0.7, "dielectric-dependent r²SCAN hybrid": 0.77}], "agreement": {"margin": 0.03, "all methods": {"on_each_member's_sign": {"agree": 2, "disagree": 0}, "on_each_pair's_order": {"agree": 1, "disagree": 0}}, "HSE06 against r²SCAN": {"on_each_member's_sign": {"agree": 2, "disagree": 0}, "on_each_pair's_order": {"agree": 1, "disagree": 0}, "mean_difference": -0.075, "mean_absolute_difference_as_percent_of_the_mean_size": 8.5, "mean_absolute_difference_in_changes_between_members_as_percent_of_their_mean_size": 15.8}, "dielectric-dependent r²SCAN hybrid against r²SCAN": {"on_each_member's_sign": {"agree": 2, "disagree": 0}, "on_each_pair's_order": {"agree": 1, "disagree": 0}, "mean_difference": -0.02, "mean_absolute_difference_as_percent_of_the_mean_size": 2.3, "mean_absolute_difference_in_changes_between_members_as_percent_of_their_mean_size": 0.0}}}]}